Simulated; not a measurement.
{"formula": "Y6Pd5Sn", "space_group": "Cmmm", "property": "orbital make-up of the electronic states", "method": {"name": "r²SCAN, with Löwdin's projections of the states", "program": "our DFT code", "known_error": "In our tests on 61 crystals, our DFT code and VASP agreed within 0.05 eV on a centre and 1 point on a share nine times in ten, but another choice of orbitals often changes a share by 10 to 60% of itself, and typically moves a centre by 0.1 eV, or by 0.3 for an early metal's d and 0.7 for a metal's p."}, "notes": ["Our DFT code projects the states on free atoms' orbitals, made orthogonal by Löwdin's method, and our own script averages over energy, so counts and shares are approximate.", "A shell's centre is the mean energy of the middle 80% of its filled states, over all its element's atoms, and its marks are the means around their 10% and 90% points. Its count includes its share of the bonds, so a formally empty shell has one too.", "Energies are from the Fermi level, and states are counted down to −12 eV, or −17 for Y 4d, Sn 5s and Sn 5p. A shell may have gaps between its marks, so its centre is a mean and needn't be a level. Weight in a distant band can pull a mark far out, and the centre too.", "Densities of states are of both spins, and are converged to about 5%, except beside narrow peaks and in dips. Those at the Fermi level are averaged over about 0.1 eV, so beside a steep edge they take in its tail.", "The rest of the states lies in shells that aren't named, such as most elements' outer s, or in no orbital, as between the atoms. Most metals' empty p shells aren't projected on, so their neighbours' counts and shares take in part of that weight.", "The d shell of Y is wide enough to take in part of the neighbours' states, so its weight in the filled states and at the Fermi level can be too high.", "These states are calculated without spin–orbit coupling, which would split Sn 5p."], "values": {"filled_shells": {"Y 4d": {"electrons_per_atom": 2.0, "centre_eV": -2.34, "lower_mark_eV": -4.2, "upper_mark_eV": -0.3}, "Pd 4d": {"electrons_per_atom": 9.3, "centre_eV": -3.26, "lower_mark_eV": -4.0, "upper_mark_eV": -2.3}, "Sn 5s": {"electrons_per_atom": 1.3, "centre_eV": -7.8, "lower_mark_eV": -8.3, "upper_mark_eV": -3.7}, "Sn 5p": {"electrons_per_atom": 3.1, "centre_eV": -2.49, "lower_mark_eV": -4.4, "upper_mark_eV": -0.5}}, "states_at_the_fermi_level_per_eV_per_atom": 0.62, "mean_states_per_eV_per_atom_in_ranges_from_the_fermi_level": {"−1.5 to 0 eV": 0.51, "−0.3 to 0 eV": 0.61, "0 to 0.3 eV": 0.54, "0 to 1.5 eV": 0.81}, "shares_at_the_fermi_level_percent": {"Y 4d": 57, "Pd 4d": 13, "Sn 5p": 8, "the rest": 22}, "states_at_the_fermi_level_per_eV_per_atom_of_its_element": {"Y 4d": 0.7, "Pd 4d": 0.2, "Sn 5s": 0.035, "Sn 5p": 0.56}}, "structure": {"cell": {"a": 5.01, "b": 15.046, "c": 7.11}, "sites": [["Y", "4k", 0, 0, 0.2358], ["Y", "8n", 0, 0.3282, 0.2459], ["Pd", "2b", 0.5, 0, 0], ["Pd", "4i", 0, 0.1659, 0], ["Pd", "4j", 0, 0.1574, 0.5], ["Sn", "2c", 0.5, 0, 0.5]], "relaxed_in": "r²SCAN", "starting_structure": "a calculated one from the Alexandria database"}, "ground_state": {"method": "r²SCAN", "program": "our DFT code", "energy_above_hull_meV_per_atom": 73, "magnetic_order": "none"}, "notes_on_the_results": {"notes": ["Within 1.5 eV of the Fermi level the density of states, per eV and atom and averaged over about 0.1 eV, is highest (1.37) at +1.20 eV. It stays above half of that from +0.58 to +1.38 eV. Within 1.5 eV of the Fermi level it is lowest (0.38) at −0.95 eV."]}, "run_times": {"this_property": ["Our DFT code, r²SCAN single point with density of states (12 atoms, 320 k-points, 1,960-point k-mesh for the density of states): 2.1 min on 16 vCPUs (Intel Xeon)."]}}